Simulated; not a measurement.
{"formula": "Y2Ru2O7", "space_group": "Fd-3m", "property": "electric field gradients and quadrupole couplings", "method": {"name": "r²SCAN", "program": "dft", "known_error": "In our tests on 74 crystals, none a known magnet or with a U, 83 quadrupole couplings lay typically 10% from the measured ones, but small ones can be far off, and in four salts with nearly degenerate d orbitals Fe's Mössbauer splittings were mostly 1.6 to 3 times too large."}, "notes": ["The gradients are for atoms at rest. Vzz is the tensor's principal value of largest size. A coupling is the size of eQVzz/h, for the isotope's tabulated quadrupole moment Q (Stone, IAEA, INDC(NDS)-0833, 2021). A site's number counts its element's sites in the structure's order.", "The remaining notes are on the crystal's structure and ground state.", "r²SCAN can choose the wrong magnetic order, or give one to a crystal that really has none."], "caution": "The crystal's structure or ground state is in some doubt; see the notes after the results.", "values": {"sites": {"Y": {"Vzz_1e21_V_per_m2": -12.0, "asymmetry": 0.07}, "Ru": {"Vzz_1e21_V_per_m2": -15.7, "asymmetry": 0.04, "isotope": "101Ru", "quadrupole_coupling_size_MHz": 175, "highest_NQR_line_MHz": 52.5}, "O1": {"Vzz_1e21_V_per_m2": -0.119, "asymmetry": 0.04, "Vzz_axis": "along ⟨100⟩", "isotope": "17O", "quadrupole_coupling_size_MHz": 0.074, "highest_NQR_line_MHz": 0.022}, "O2": {"Vzz_1e21_V_per_m2": 5.93, "asymmetry": 0.59, "Vzz_axis": "along ⟨110⟩", "isotope": "17O", "quadrupole_coupling_size_MHz": 3.67, "highest_NQR_line_MHz": 1.04}}}, "structure": {"origin_choice": 2, "cell": {"a": 10.149}, "sites": [["Y", "16c", 0, 0, 0], ["Ru", "16d", 0.5, 0.5, 0.5], ["O", "8a", 0.125, 0.125, 0.125], ["O", "48f", 0.4138, 0.125, 0.125]], "relaxed_in": "r²SCAN", "starting_structure": "a calculated one from the Materials Project"}, "ground_state": {"method": "r²SCAN", "program": "dft", "energy_above_hull_meV_per_atom": 0, "magnetic_order": "antiferromagnetic", "kind_of_order_is_decided_in_this_method": false}, "notes_on_the_results": {"notes": ["By Löwdin's projections, O1's p orbital along the axis of Vzz holds 1.67 electrons, and the two across it 1.67 each on average; O2's p orbital along the axis of Vzz holds 1.55 electrons, and the two across it 1.71 each on average. These counts move charge from anions to cations, so they compare only between sites with like neighbours, and to about 0.03 electron. So small an imbalance says little about the gradient.", "The structure's symmetry would allow no gradient at O1, but the magnetic order, or a distortion too slight to be shown, breaks that symmetry.", "The gradients are those of the magnetic state, whose order, uneven filling of the orbitals or slight distortion can give a site a gradient or an asymmetry that the structure's symmetry forbids. Where it makes a site's atoms differ, the largest is given. Vzz runs from +5.71 to +5.93 at O2. An NQR line leaves out the hyperfine field of that order, which would split it.", "The remaining notes are on the crystal's structure and ground state.", "The magnetic order is undecided, since the states that were compared may fill their orbitals differently.", "In its magnetic order, a distortion shifts atoms by up to 0.02 Å, which is averaged out in the structure that is given.", "Without a U, the gap in r²SCAN of a compound with moments on an open d shell can be several times too narrow.", "The ground state leaves out spin–orbit coupling, which is strong on Ru, and can change or remove the moments, and with them the order and any gap."]}, "run_times": {"this_property": ["r²SCAN single point with electric field gradients (44 atoms, 72 k-points, spin-polarised): 89 s on 16 vCPUs (Intel Xeon).", "r²SCAN single point (44 atoms, 72 k-points, spin-polarised): 1.8 min on 16 vCPUs (Intel Xeon).", "Together these used 52 vCPU-minutes."]}}